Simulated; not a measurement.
{"formula": "La4AuIn3", "space_group": "P4/mmm", "property": "relaxed structure and formation energy", "method": {"name": "r²SCAN", "program": "dft", "known_error": "On alloys and other crystals with few anions or none in our tests, it missed measured formation enthalpies by 0.05 eV per atom and volumes by 1.5% on average. Its competing phases and elements may have used any of our builds. Put on one zero, their energies agreed within 0.13 meV per atom in nine of ten, but about one magnetic run in fifty ended in another state."}, "notes": ["A learned potential took the relaxation's first steps, and DFT finished it. No distortion of lower symmetry was looked for, except any that an order of spins or orbitals brings, so the crystal may be unstable against one.", "The values with spin–orbit coupling rest on a further run, with no atom moved and the spins started along c. All the others leave it out.", "The hull is built from a list of measured and predicted phases of these elements, in the same method. Most of those were relaxed by a learned potential and then loosely by DFT, which in a few left the potential's cell as it was.", "In our tests the cohesive energies of 22 transition metals missed by 0.4 eV per atom on average, and a compound carries its elements' errors in proportion.", "The states at the Fermi level are averaged over about 0.1 eV.", "A label such as La1 counts that element's sites, in the structure's order.", "The formation energy is relative to double hcp La, fcc Au and tetragonal In.", "Our list of phases has no other structure of this formula, so none was compared."], "caution": "Some of these results are doubtful; see the notes after them.", "structure": {"cell": {"a": 3.749, "c": 17}, "sites": [["La", "2g", 0, 0, 0.1111], ["La", "2g", 0, 0, 0.3702], ["Au", "1c", 0.5, 0.5, 0], ["In", "1d", 0.5, 0.5, 0.5], ["In", "2h", 0.5, 0.5, 0.2403]], "relaxed_in": "r²SCAN", "before_relaxation": {"source": "a calculated one from the Alexandria database", "space_group": "P4/mmm", "cell": {"a": 3.761, "c": 16.896}, "sites": [["La", "2g", 0, 0, 0.1112], ["La", "2g", 0, 0, 0.3705], ["Au", "1c", 0.5, 0.5, 0], ["In", "1d", 0.5, 0.5, 0.5], ["In", "2h", 0.5, 0.5, 0.2409]]}}, "values": {"formation_energy_eV_per_atom": -0.683, "energy_above_hull_meV_per_atom": 37, "cohesive_energy_eV_per_atom": 3.98, "band_gap_eV": 0.0, "states_at_fermi_level_per_eV_per_atom": 0.82, "unenhanced_sommerfeld_coefficient_mJ_per_K2_per_mol_of_atoms": 1.93, "density_g_per_cm3": 7.62, "volume_Å3_per_atom": 29.87, "magnetic_order": "ferromagnetic", "kind_of_order_is_decided_in_this_method": false, "net_moment_μB_per_formula_unit": 0.24, "formation_energy_with_spin_orbit_eV_per_atom": -0.69, "band_gap_with_spin_orbit_eV": 0.0, "states_at_fermi_level_with_spin_orbit_per_eV_per_atom": 0.85, "dimensions_of_bonding": 3, "is_polar": false, "nearest_neighbours_Å": {"La–Au": 3.26, "La–In": 3.44}, "neighbours": {"La1": "4 Au at 3.26 Å, 4 In at 3.44 Å and 5 La (4 at 3.75 and 1 at 3.78 Å)", "La2": "8 In at 3.45 Å and 4 La at 3.75 Å [cuboctahedron]", "Au": "8 La at 3.26 Å [cube]", "In1": "8 La at 3.45 Å", "In2": "8 La (4 at 3.44 and 4 at 3.45 Å)"}, "shortest_distances_of_other_pairs_Å": {"Au–Au": 3.75, "In–In": 3.75}, "lowest_mixture_of_other_formulas": [{"formula": "LaIn", "space_group": "I4/mmm", "share_of_atoms": 0.75, "formation_energy_eV_per_atom": -0.66, "structure_is_from": "our own calculations"}, {"formula": "LaAu", "space_group": "Cmcm", "share_of_atoms": 0.25, "formation_energy_eV_per_atom": -0.9, "structure_is_from": "the Materials Project"}], "energy_above_that_mixture_meV_per_atom": 37}, "notes_on_the_results": {"notes": ["The magnetic order is undecided, since the lowest states are too close to rank with confidence. DFT often gives a metal weak moments that the real one lacks, so this one's may not be real.", "The moments vanish in a run with spin–orbit coupling, so the magnetic order that is given may exist only without it."]}, "run_times": {"relaxation_and_ground_state": ["The learned potential PET-MAD, first guess at the structure, which DFT may not use (8 atoms): 14 s on 4 vCPUs (Intel Xeon).", "r²SCAN single point, 10 runs (8 atoms): from 10 s (196 k-points, light settings) to 36 s (196 k-points, spin-polarised, light settings) on 4 vCPUs (AMD EPYC), summing to 3.7 min.", "r²SCAN single point, 4 runs (spin-polarised): from 13 s (16 atoms, 100 k-points, light settings) to 18 s (8 atoms, 507 k-points) on 16 vCPUs (AMD EPYC), summing to 58 s.", "r²SCAN relaxation, 4 runs (8 atoms): from 13 s (507 k-points, 5 steps) to 58 s (200 k-points, spin-polarised, 8 steps) on 16 vCPUs (AMD EPYC), summing to 2.5 min.", "r²SCAN single point with band energies (8 atoms, 507 k-points, bands at 124 k-points, spin-polarised): 23 s on 16 vCPUs (AMD EPYC).", "r²SCAN single point with density of states (8 atoms, 98 k-points, 784-point k-mesh for the density of states, spin-polarised): 31 s on 16 vCPUs (Intel Xeon).", "r²SCAN+SOC single point with density of states (8 atoms, 98 k-points, 784-point k-mesh for the density of states): 2.0 min on 16 vCPUs (Intel Xeon).", "Together these used 2.0 vCPU-hours."]}}